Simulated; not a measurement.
{"material": "amorphous Sn₃₈Ga₃₁Zn₂₃In₈ oxide", "family": "amorphous oxide semiconductors", "design": {"base": "Sn", "second": "Ga", "second_percent": 31, "third": "Zn", "third_percent": 23, "fourth": "In", "fourth_percent": 8}, "nominal_atomic_percent": {"Ga": 12.04, "In": 3.11, "O": 61.17, "Sn": 14.76, "Zn": 8.93}, "method": "One cell of this glass, which learned potentials quenched from the melt and DFT then relaxed. One cell's values scatter about the glass's. Springs kept the hot anions from pairing. So fast a quench leaves more disorder than a real glass has, and the composition may really crystallise or unmix. VASP then calculated the cells in r²SCAN+rVV10 at one k-point, without spin. A cell counts as relaxed if no force is over 0.15 eV/Å. A learned potential proposes how the ions follow a strain or a field, and directions in which it slides are pinned. That can leave one cell's modulus a fifth too high. The moduli are Voigt's averages, an upper bound. Neighbours are counted within 1.32 times the cation's usual distance to its three nearest anions, and their means are over the cations. The mean bond length averages each kind of bond's median. The formation energy is from the elements' crystals and molecules, whose runs had their own cutoff and k-meshes, with no correction. The electrons' responses are plain r²SCAN's. ε∞ is from our DFT code, by perturbation theory on a 3×3×3 mesh, with the cells as VASP had relaxed them. The ions' part of κ is VASP's, with Born charges from a finite field at one k-point. The spectrum is VASP's, of independent electrons on a 3×3×3 mesh, with the empty bands raised by HSE06's shift. Tauc's line is fitted where α is 30,000 to 200,000 per cm, and no gap is given where it ends well below the cells' lowest transitions. The index is at 633 nm, from our DFT code's ε∞, with that spectrum's dispersion.", "check_against_measurements": {"summary": "Against measurements on dense films and bulk glasses of oxides and oxynitrides, this method's mean error, and its root-mean-square error in a change, were: density 1% low and 5% (45 cases); Young's modulus 18% low and 21% (29 cases); index 1% high and 3% (34 cases); dielectric constant κ 3% low and 37% (76 cases); Tauc gap 13% low and 23% (31 cases, and 1 with no value). Over amorphous materials of all sorts, they were 1% high and 2% for 50 bond lengths, and 1% high and 13% for 53 coordination numbers. No formation energy or thermal conductivity was compared. Those cases had ε∞ from VASP's finite field at one k-point, so the index and κ with our DFT code's ε∞ haven't been compared with measurements.", "properties": {"density": {"bar": "met", "least_change_taken_as_resolved": "12%"}, "Young's modulus": {"bar": "missed, with an error in a change of 21% (23% among films), against a bar of 11% and 64% for predicting no change", "least_change_taken_as_resolved": "26%"}, "refractive index": {"bar": "missed, with an error in a change of 4.1% among films, against a bar of 3.5% and 19% for predicting no change", "least_change_taken_as_resolved": "7%"}, "dielectric constant κ": {"bar": "missed, with an error in a change of 37% (45% among films), against a bar of 15% and 90% for predicting no change", "least_change_taken_as_resolved": "57%"}, "mean bond length": {"bar": "missed, with an error in a change of 2.7% among films, against a bar of 2% and 22% for predicting no change", "least_change_taken_as_resolved": "4%"}, "mean coordination number": {"bar": "missed, with an error in a change of 13% (15% among films), against a bar of 10% and 69% for predicting no change", "least_change_taken_as_resolved": "17%"}}}, "atoms_in_the_cell": {"Ga": 11, "In": 3, "O": 60, "Sn": 15, "Zn": 9}, "density_g_per_cm3": 5.965, "youngs_modulus_gpa": 120.585, "mean_coordination": 5.105, "mean_bond_length_angstrom": 2.026, "formation_energy_ev_per_atom": -1.791, "static_dielectric_constant": 12.99, "refractive_index": 2.059, "bulk_modulus_gpa": 99.87, "shear_modulus_gpa": 46.423, "electronic_dielectric_constant": 4.037, "hse06_gap_between_levels_at_gamma_ev": 2.262, "failures": [], "structure_from_the_learned_potential": {"cubic_cell_side_angstrom": 10.748, "positions_angstrom": {"Ga": [[3.942, 8.631, 10.071], [8.838, 1.543, 8.161], [0.622, 5.049, 7.664], [10.079, 7.167, 5.644], [5.602, 2.711, 6.69], [7.056, 10.631, 6.171], [2.167, 5.943, 1.754], [8.243, 0.289, 3.198], [10.205, 7.06, 2.404], [3.369, 1.62, 1.391], [5.028, 8.216, 5.856]], "In": [[1.908, 9.576, 1.593], [0.94, 9.838, 8.488], [9.08, 9.533, 0.463]], "O": [[10.545, 0.978, 8.643], [5.499, 8.897, 3.282], [6.705, 1.617, 5.575], [7.001, 4.018, 6.588], [1.043, 7.799, 5.413], [4.391, 3.701, 5.86], [10.442, 5.373, 6.061], [0.871, 2.405, 4.785], [0.537, 3.395, 2.45], [3.94, 10.541, 1.274], [9.301, 7.437, 3.972], [7.858, 9.271, 2.194], [6.426, 5.049, 0.509], [9.034, 8.038, 6.801], [0.008, 8.45, 1.354], [3.918, 5.417, 1.431], [9.552, 0.49, 1.741], [4.815, 9.966, 9.221], [6.524, 0.822, 2.822], [9.035, 4.512, 4.07], [9.159, 5.901, 1.45], [2.075, 4.661, 5.034], [3.568, 2.159, 3.148], [7.811, 0.041, 7.829], [6.687, 6.598, 2.652], [5.035, 4.291, 8.959], [2.612, 9.269, 7.332], [1.101, 5.613, 0.36], [9.438, 2.446, 6.647], [0.313, 10.471, 6.398], [9.218, 1.617, 4.028], [1.15, 3.25, 7.941], [2.116, 8.785, 10.239], [6.548, 3.888, 3.822], [2.149, 6.023, 7.51], [2.814, 2.969, 0.061], [10.218, 8.774, 9.462], [5.158, 1.57, 8.028], [6.533, 7.26, 5.365], [4.121, 6.04, 4.055], [3.417, 8.466, 4.896], [7.68, 2.453, 9.248], [2.81, 7.717, 2.022], [7.86, 8.09, 10.172], [10.261, 2.869, 10.455], [5.173, 2.383, 1.014], [2.703, 0.952, 6.098], [7.941, 9.911, 4.741], [4.514, 6.968, 9.494], [4.445, 6.608, 6.583], [1.498, 0.954, 1.135], [2.29, 0.737, 8.942], [0.857, 6.062, 3.115], [10.408, 6.067, 8.887], [7.266, 0.119, 0.149], [7.357, 6.057, 8.697], [8.448, 3.231, 1.658], [5.362, 9.904, 6.462], [1.269, 10.433, 3.514], [5.328, 8.243, 0.735]], "Sn": [[3.835, 0.12, 7.679], [6.344, 6.801, 10.288], [2.681, 6.51, 5.515], [1.212, 2.176, 9.847], [8.918, 7.35, 8.592], [0.272, 1.442, 2.853], [7.64, 4.839, 2.323], [0.656, 1.697, 6.662], [7.408, 8.151, 3.852], [0.3, 4.393, 4.221], [4.605, 4.023, 0.118], [4.681, 7.173, 2.547], [5.906, 10.118, 1.609], [8.121, 3.036, 5.111], [1.893, 9.726, 5.36]], "Zn": [[7.082, 4.172, 8.593], [0.756, 7.263, 10.234], [6.391, 0.484, 9.202], [5.485, 2.447, 3.051], [5.573, 5.27, 5.273], [10.316, 4.338, 0.905], [3.914, 5.638, 8.17], [8.319, 1.972, 0.335], [3.007, 2.858, 4.829]]}}, "structure_relaxed_by_dft": {"cubic_cell_side_angstrom": 10.732, "positions_angstrom": {"Ga": [[3.928, 8.605, 10.05], [8.834, 1.529, 8.161], [0.612, 5.032, 7.66], [10.049, 7.153, 5.639], [5.602, 2.732, 6.711], [7.053, 10.614, 6.167], [2.175, 5.922, 1.747], [8.235, 0.282, 3.191], [10.197, 7.051, 2.395], [3.364, 1.627, 1.391], [5.014, 8.217, 5.826]], "In": [[1.9, 9.567, 1.583], [0.942, 9.814, 8.475], [9.062, 9.522, 0.458]], "O": [[10.538, 0.955, 8.649], [5.491, 8.882, 3.288], [6.702, 1.623, 5.58], [7.018, 4.03, 6.587], [1.031, 7.793, 5.41], [4.385, 3.72, 5.879], [10.406, 5.353, 6.055], [0.864, 2.402, 4.768], [0.545, 3.402, 2.435], [3.925, 10.525, 1.273], [9.283, 7.418, 3.962], [7.846, 9.253, 2.187], [6.436, 5.028, 0.499], [9.008, 8.048, 6.794], [0.009, 8.45, 1.35], [3.934, 5.41, 1.412], [9.541, 0.495, 1.728], [4.815, 9.936, 9.196], [6.506, 0.814, 2.833], [9.023, 4.512, 4.056], [9.145, 5.891, 1.437], [2.064, 4.65, 5.053], [3.561, 2.15, 3.157], [7.803, 0.025, 7.833], [6.677, 6.587, 2.64], [5.041, 4.263, 8.924], [2.615, 9.254, 7.307], [1.105, 5.598, 0.347], [9.434, 2.446, 6.647], [0.308, 10.459, 6.382], [9.209, 1.615, 4.031], [1.158, 3.235, 7.941], [2.098, 8.773, 10.212], [6.537, 3.891, 3.824], [2.135, 6.021, 7.512], [2.812, 2.988, 0.055], [10.195, 8.759, 9.444], [5.152, 1.569, 8.033], [6.524, 7.239, 5.355], [4.097, 6.027, 4.042], [3.401, 8.465, 4.856], [7.67, 2.449, 9.242], [2.802, 7.707, 2.0], [7.841, 8.085, 10.166], [10.24, 2.853, 10.439], [5.173, 2.371, 1.014], [2.701, 0.968, 6.088], [7.944, 9.887, 4.739], [4.505, 6.935, 9.482], [4.424, 6.618, 6.573], [1.491, 0.964, 1.121], [2.304, 0.727, 8.937], [0.867, 6.057, 3.119], [10.362, 6.037, 8.886], [7.255, 0.12, 0.156], [7.333, 6.065, 8.674], [8.43, 3.206, 1.675], [5.343, 9.91, 6.438], [1.261, 10.428, 3.503], [5.314, 8.233, 0.735]], "Sn": [[3.832, 0.125, 7.667], [6.334, 6.79, 10.281], [2.667, 6.505, 5.511], [1.215, 2.162, 9.84], [8.896, 7.346, 8.582], [0.267, 1.452, 2.845], [7.634, 4.827, 2.318], [0.663, 1.698, 6.646], [7.399, 8.135, 3.843], [0.303, 4.388, 4.213], [4.615, 4.008, 0.101], [4.67, 7.162, 2.545], [5.89, 10.105, 1.607], [8.117, 3.04, 5.111], [1.884, 9.714, 5.34]], "Zn": [[7.107, 4.174, 8.593], [0.745, 7.248, 10.212], [6.376, 0.488, 9.201], [5.483, 2.442, 3.064], [5.576, 5.273, 5.268], [10.302, 4.34, 0.877], [3.909, 5.61, 8.142], [8.321, 1.96, 0.338], [3.015, 2.859, 4.839]]}}, "run_times": ["r²SCAN response to a field in our DFT code, 4 runs (98 to 103 atoms): 28 to 30 s each on one H100."]}